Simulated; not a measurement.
{"formula": "TaVIr2Ge2", "space_group": "Pm", "property": "effective masses", "method": {"name": "r²SCAN without spin–orbit coupling or phonons, as the bare bands' conductivity masses, averaged over each edge's carriers at 300 K", "program": "The DFT code and BoltzTraP2 26.3.1"}, "notes": ["A carrier's mass is the harmonic mean over directions.", "The distance to the next band is the least at one k-point, among the states within 0.1 eV of the edge.", "Spin–orbit coupling on its heavy atoms can change the masses markedly.", "Coordinates of k are in the reciprocal axes of the conventional cell.", "The remaining notes are on the crystal's structure and ground state.", "In an intermetallic compound, boride, carbide or silicide of a transition metal, the gap in r²SCAN can be too wide as well as too narrow."], "caution": "Some of these results are doubtful; see the notes after them.", "structure": {"cell": {"a": 8.334, "b": 4.172, "c": 12.498, "beta": 109.47}, "sites": [["Ta", "1a", 0, 0, 0], ["Ta", "1a", 0.2452, 0, 0.4964], ["Ta", "1a", 0.4964, 0, 0.999], ["Ta", "1b", 0.6228, 0.5, 0.7462], ["V", "1a", 0.7473, 0, 0.4948], ["V", "1b", 0.1193, 0.5, 0.7448], ["V", "1b", 0.3747, 0.5, 0.25], ["V", "1b", 0.8715, 0.5, 0.2489], ["Ir", "1a", 0.1813, 0, 0.8684], ["Ir", "1a", 0.4389, 0, 0.372], ["Ir", "1a", 0.6865, 0, 0.8736], ["Ir", "1a", 0.9288, 0, 0.3699], ["Ir", "1b", 0.0645, 0.5, 0.129], ["Ir", "1b", 0.3046, 0.5, 0.6234], ["Ir", "1b", 0.5606, 0.5, 0.1274], ["Ir", "1b", 0.8116, 0.5, 0.6178], ["Ge", "1a", 0.1246, 0, 0.2508], ["Ge", "1a", 0.3701, 0, 0.7476], ["Ge", "1a", 0.6217, 0, 0.2486], ["Ge", "1a", 0.8723, 0, 0.7425], ["Ge", "1b", 0.2465, 0.5, 0.9974], ["Ge", "1b", 0.499, 0.5, 0.4959], ["Ge", "1b", 0.7504, 0.5, 0.0027], ["Ge", "1b", 0.9927, 0.5, 0.4933]], "relaxed_in": "r²SCAN", "starting_structure": "a calculated one from the Open Quantum Materials Database"}, "values": {"electron_mass_mₑ": 0.48, "electron_masses_by_direction_mₑ": {"normal to the ab plane": 0.36, "along b": 0.56, "along a": 0.58}, "electron_density_of_states_mass_mₑ": 0.47, "effective_density_of_conduction_states_at_300_K_per_cm3": 8.1e+18, "conduction_bottom_at": "zone-boundary point k = (0, 0.5, 0.5)", "distance_to_the_next_conduction_band_eV": 0.1, "hole_mass_mₑ": 0.82, "hole_masses_by_direction_mₑ": {"at 2° from the normal to the ab plane": 0.85, "across that direction": 0.8}, "hole_density_of_states_mass_mₑ": 1.4, "effective_density_of_valence_states_at_300_K_per_cm3": 4.3e+19, "valence_top_at": "zone-boundary point k = (0, 0.5, 0)", "distance_to_the_next_valence_band_eV": 0.01}, "ground_state": {"method": "r²SCAN", "program": "dft", "energy_above_hull_meV_per_atom": 12, "magnetic_order": "none"}, "notes_on_the_results": {"notes": ["HSE06 puts the valence top at zone-boundary point k = (0, 0, 0.5), so the holes' masses may differ from these.", "The gap of these bands, 0.60 eV, is well under HSE06's with spin–orbit coupling, 1.20, so their edges may be other states than the real ones, or have other shapes."], "on_the_method": {"known_error": "These bands' gap is far from HSE06's, which our tests don't cover, and a light band's mass can then be off by a factor of two or more."}}, "run_times": {"this_property": ["r²SCAN single point with band energies, 6 runs (24 atoms, 60 k-points): from 39 s (bands at 42 k-points) to 3.1 min (bands at 320 k-points) on 16 vCPUs (AMD EPYC), summing to 11 min.", "BoltzTraP2, band interpolation and Boltzmann transport (24 atoms, 12 bands, 578 irreducible k-points): 18 s on 4 vCPUs (AMD EPYC).", "Together these used 3.0 vCPU-hours."]}}